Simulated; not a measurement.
{"formula": "Mg2Rh3Bi", "space_group": "P-3m1", "property": "Bader charges", "method": {"name": "r²SCAN, with Bader's analysis of the density", "program": "our DFT code", "known_error": "In our tests on over 100 crystals, our DFT code's and VASP's mean charges of an element differed by 0.01 e in the median, and by about 0.3 e at most, in perchlorates, where our DFT code's match a calculation with all the electrons."}, "notes": ["Sites are numbered by element in the order of the structure's list, and are given only where an element's atoms differ by 0.05 e or more.", "A Bader charge is not an oxidation state: in a salt it's usually smaller, and in an alloy it also counts how the atoms share the space.", "Our own script averages the atoms' charges, and gives any maximum of the density on a bond between two like atoms of a non-metal or metalloid to those atoms.", "Electrons between the atoms, as in an electride, count as an atom's unless the density has a maximum there.", "The values leave out spin–orbit coupling."], "structure": {"cell": {"a": 4.49, "c": 5.499}, "sites": [["Mg", "2d", "1/3", "2/3", 0.1492], ["Rh", "1a", 0, 0, 0], ["Rh", "2d", "1/3", "2/3", 0.6648], ["Bi", "1b", 0, 0, 0.5]], "relaxed_in": "r²SCAN", "starting_structure": "a calculated one from the Alexandria database"}, "values": {"mean_charges_e": {"Mg": 1.6, "Rh": -1.17, "Bi": 0.31}, "charges_of_unlike_sites_e": {"Rh1": -1.31, "Rh2": -1.1}, "mean_basin_volumes_Å3": {"Mg": 5.3, "Rh": 22.0, "Bi": 19.4}}, "ground_state": {"method": "r²SCAN", "program": "our DFT code", "energy_above_hull_meV_per_atom": 25, "magnetic_order": "none"}, "run_times": {"this_property": ["Our DFT code, r²SCAN single point with Bader charges (6 atoms, 972 k-points): 13 s on 4 vCPUs (AMD EPYC)."]}}